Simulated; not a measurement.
{"formula": "CaMoO4", "space_group": "I4_1/a", "property": "relaxed structure and ground state", "method": {"name": "SCAN", "program": "VASP 6.6.1", "in_general": "The crystal is relaxed with density functional theory in VASP, a plane-wave PAW code, using SCAN, a meta-GGA functional, with spin. DFT starts from a learned potential's guess (PET-MAD or PET-OMat) where that lies near the starting structure, and from the starting structure too where the guess goes far. A few collinear magnetic orders are tried wherever a moment survives, and the relaxation keeps the starting symmetry unless such an order lowers it. All this is at 0 K, for perfectly ordered crystals, without zero-point energy, spin–orbit coupling, a Hubbard U or long-range dispersion forces. VASP gives the energies, forces and stresses, and our own optimiser moves the atoms and the cell, with the stress corrected for the finite cutoff."}, "values": {"volume_Å3_per_atom": 12.83, "density_g_per_cm3": 4.32, "formation_energy_eV_per_atom": -2.775, "band_gap_eV": 3.78, "least_direct_gap_eV": 3.78, "magnetic_order": "none"}, "structure": {"origin_choice": 2, "cell": {"a": 5.211, "c": 11.336}, "sites": [["Ca", "4a", 0, 0.25, 0.125], ["Mo", "4b", 0, 0.25, 0.625], ["O", "16f", 0.1513, 0.0074, 0.7101]], "relaxed_in": "SCAN", "starting_structure": "a measured one from the Crystallography Open Database", "before_relaxation": {"space_group": "I4_1/a", "origin_choice": 2, "cell": {"a": 5.224, "c": 11.428}, "sites": [["Ca", "4a", 0, 0.25, 0.125], ["Mo", "4b", 0, 0.25, 0.625], ["O", "16f", 0.1481, 0.0066, 0.7094]]}}, "measured": ["Measured at 298 K: a = 5.224 Å and c = 11.428 Å (Murai et al., Journal of Mineralogical and Petrological Sciences, 2023; COD 1570754). The relaxed volume is 1.3% smaller. In the measured cell, the relaxed fractional coordinates put every atom within 0.02 Å of its measured place."], "notes_on_the_results": {"notes": ["Relaxed CaMoO₄: space group I4_1/a, 12 atoms in the primitive cell, 12.83 Å³ per atom, 4.32 g/cm³", "Neighbours: Ca has 8 O (4 at 2.43 and 4 at 2.46 Å) [CaO₈ triangular dodecahedron]. Mo has 4 O at 1.77 Å [MoO₄ tetrahedron, angles 107 to 114°]. O has 1 Mo at 1.77 Å and 2 Ca at 2.43 and 2.46 Å. The shortest Ca–Mo distance is 3.68 Å, Ca–Ca 3.85 Å and Mo–Mo 3.85 Å.", "Formation energy: −2.775 eV per atom, from fcc Ca (space group Fm-3m), bcc Mo (space group Im-3m) and O₂ molecules.", "Magnetism: no moments survive from a start with parallel spins.", "Band gap (SCAN): 3.78 eV, direct, at Γ."]}, "run_times": {"this_calculation": ["VASP, SCAN single point, 2 runs (12 atoms): 1.8 min (32 k-points, spin-polarised, light settings) and 3.9 min (128 k-points) on 4 vCPUs.", "The learned potential PET-OMat, finite-difference Hessian to precondition DFT's relaxation (12 atoms): 9 s on 4 vCPUs (AMD EPYC).", "VASP, SCAN relaxation (12 atoms, 32 k-points, 3 steps): 2.9 min on 4 vCPUs (Intel Xeon).", "VASP, SCAN single point with band energies (12 atoms, 75 k-points, bands at 83 k-points): 6.8 min on 4 vCPUs (Intel Xeon).", "Together these used 62 vCPU-minutes."]}}